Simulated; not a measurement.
{"formula": "CaFeRuB2", "space_group": "I-4m2", "property": "orbital make-up of the electronic states", "method": {"name": "r²SCAN, with Löwdin's projections of the states", "program": "our DFT code", "known_error": "In our tests on 61 crystals, our DFT code and VASP agreed within 0.05 eV on a centre and 1 point on a share nine times in ten, but another choice of orbitals often changes a share by 10 to 60% of itself, and typically moves a centre by 0.1 eV, or by 0.3 for an early metal's d and 0.7 for a metal's p."}, "notes": ["Our DFT code projects the states on free atoms' orbitals, made orthogonal by Löwdin's method, and our own script averages over energy, so counts and shares are approximate.", "A shell's centre is the mean energy of the middle 80% of its filled states, over all its element's atoms, and its marks are the means around their 10% and 90% points. Its count includes its share of the bonds, so a formally empty shell has one too.", "Energies are from the Fermi level, and states are counted down to −12 eV, or −17 for B 2p. A shell may have gaps between its marks, so its centre is a mean and needn't be a level. Weight in a distant band can pull a mark far out, and the centre too.", "Densities of states are of both spins, and are converged to about 5%, except beside narrow peaks and in dips. Those at the Fermi level are averaged over about 0.1 eV, so beside a steep edge they take in its tail.", "The rest of the states lies in shells that aren't named, such as most elements' outer s, or in no orbital, as between the atoms. Most metals' empty p shells aren't projected on, so their neighbours' counts and shares take in part of that weight.", "The empty d shell of Ca is projected on for the shares, and not for the counts.", "The d shell of Ca is wide enough to take in part of the neighbours' states, so its weight at the Fermi level can be too high.", "The remaining notes are on the crystal's structure and ground state.", "r²SCAN puts the magnetic metals Cr, Fe and Co too low in energy beside many of their compounds, so one that has been made can seem unstable, most of all where that element is among its competing phases.", "r²SCAN can give a metal moments that are too large, or that the real one lacks, and can choose the wrong order."], "values": {"filled_shells": {"Fe 3d": {"electrons_per_atom": 6.8, "centre_eV": -2.56, "lower_mark_eV": -4.9, "upper_mark_eV": -0.9}, "Ru 4d": {"electrons_per_atom": 7.3, "centre_eV": -3.37, "lower_mark_eV": -6.3, "upper_mark_eV": -1.0}, "B 2p": {"electrons_per_atom": 2.6, "centre_eV": -3.28, "lower_mark_eV": -5.4, "upper_mark_eV": -1.2}}, "states_at_the_fermi_level_per_eV_per_atom": 0.21, "mean_states_per_eV_per_atom_in_ranges_from_the_fermi_level": {"−1.5 to 0 eV": 0.46, "−0.3 to 0 eV": 0.26, "0 to 0.3 eV": 0.25, "0 to 1.5 eV": 0.45}, "shares_at_the_fermi_level_percent": {"Fe 3d": 52, "Ru 4d": 24, "B 2p": 14, "Ca 3d": 7, "the rest": 4}, "states_at_the_fermi_level_per_eV_per_atom_of_its_element": {"Ca 3d": 0.07, "Fe 3d": 0.53, "Ru 4d": 0.25, "B 2p": 0.072}}, "structure": {"cell": {"a": 3.772, "c": 10.093}, "sites": [["Ca", "2a", 0, 0, 0], ["Fe", "2c", 0, 0.5, 0.25], ["Ru", "2d", 0, 0.5, 0.75], ["B", "4e", 0, 0, 0.3294]], "relaxed_in": "r²SCAN", "starting_structure": "a calculated one from the Alexandria database"}, "ground_state": {"method": "r²SCAN", "program": "our DFT code", "energy_above_hull_meV_per_atom": 58, "magnetic_order": "ferromagnetic"}, "repeats": [{"of": "the analysis of the shells", "report": ["Our own script projected VASP's r²SCAN states of our DFT code's structure on free atoms' orbitals, made orthogonal by Löwdin's method, so counts and shares are approximate.", "Filled states per atom, of the shells that this analysis covers, with their centre, and in brackets their mean energies around the 10% and the 90% mark: Fe 3d, 6.8 electrons at −2.56 eV (−4.93 to −0.91); Ru 4d, 7.3 electrons at −3.37 eV (−6.34 to −1.04); B 2p, 2.6 electrons at −3.31 eV (−5.44 to −1.23).", "Energies are from the Fermi level, and states are counted down to −12 eV, or −17 for B 2p. A shell may have gaps between its marks, and a little weight in a distant band can pull either one far out."]}, {"of": "the analysis of the Fermi level", "report": ["Our own script projected VASP's r²SCAN states of our DFT code's structure on free atoms' orbitals, made orthogonal by Löwdin's method, so counts and shares are approximate.", "States at the Fermi level, per eV and per atom of each element: Ca 3d 0.068, Fe 3d 0.526, Ru 4d 0.245 and B 2p 0.069. So the states there are 7% Ca 3d, 52% Fe 3d, 24% Ru 4d, 14% B 2p and 4% in other orbitals. The d shell of Ca is wide enough to take in part of its neighbours' states, so its share can be too high.", "All the states, of both spins, per eV and atom: 0.203 at the Fermi level. Below it they average 0.252 over 0.3 eV and 0.457 over 1.5 eV, and above it 0.243 and 0.452.", "Within 1.5 eV of the Fermi level, and averaged over about 0.1 eV, that density is highest (0.87) at +0.75 eV, and stays above half of that from +0.53 to +0.93 eV. It is lowest (0.19) at +0.05 eV."]}], "notes_on_the_results": {"notes": ["Within 1.5 eV of the Fermi level the density of states, per eV and atom and averaged over about 0.1 eV, is highest (0.87) at +0.75 eV. It stays above half of that from +0.53 to +0.93 eV. Within 1.5 eV of the Fermi level it is lowest (0.20) at +0.05 eV."]}, "run_times": {"this_property": ["Our DFT code, r²SCAN single point with density of states, 2 runs (5 atoms, 10×10×10 k-mesh, 19×19×19 k-mesh for the density of states, spin-polarised): 34 to 35 s each on 16 vCPUs (AMD EPYC).", "Of these, the runs added for the analysis of the shells (methods run: r²SCAN) used 9.3 vCPU-minutes.", "Of these, the runs added for the analysis of the Fermi level (methods run: r²SCAN) used 9.1 vCPU-minutes.", "A calculation may also rest on runs that weren't added for it."]}}